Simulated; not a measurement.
{"formula": "C18H14N2O3S", "space_group": "P-1", "property": "relaxed structure and formation energy", "method": {"name": "r²SCAN+rVV10", "program": "dft", "known_error": "On molecular and organic crystals with hydrogen in our tests, none with a Hubbard U, it put 14 formation energies 0.1 eV per atom below their measured enthalpies, and made volumes 5% too small, on average. Its competing phases and elements may have used any of our builds. Put on one zero, their energies agreed within 0.13 meV per atom in nine of ten, but about one magnetic run in fifty ended in another state."}, "notes": ["The hull is built from a list of measured and predicted phases of these elements, in the same method. Most of those were relaxed by a learned potential and then loosely by DFT, which in a few left the potential's cell as it was.", "The formation energy leaves out zero-point energy, which matters with so much hydrogen.", "The cohesive energy is relative to free atoms, and not to free molecules.", "An organic compound can lie far above the hull and still keep, since its bonds change only over high barriers.", "The groups are judged by their atoms' distances, and leave out bonds to metals.", "A label such as C1 counts that element's sites, in the structure's order.", "The formation energy is relative to graphite, H₂ molecules, O₂ molecules, N₂ molecules and orthorhombic S₈.", "Our list of phases has no other structure of this formula, so none was compared.", "In a crystal of molecules, the gap in r²SCAN+rVV10 was typically 35 to 45% narrower than by G₀W₀ in our tests."], "values": {"formation_energy_eV_per_atom": -0.087, "energy_above_hull_meV_per_atom": 275, "cohesive_energy_eV_per_atom": 5.16, "band_gap_eV": 2.24, "gap_is_direct": true, "least_direct_gap_eV": 2.24, "density_g_per_cm3": 1.59, "volume_Å3_per_atom": 9.31, "magnetic_order": "none", "covalent_groups_of_non_metals_per_formula_unit": {"C18H14N2O3S": 1}, "dimensions_of_bonding": 0, "is_polar": false, "nearest_neighbours_Å": {"C–H": 1.08, "O–N": 1.29, "C–N": 1.34, "C–C": 1.36, "O–S": 1.43}, "neighbours": {"C1 and C8": "1 H at 1.08 Å, 1 C at 1.36 to 1.39 Å and 1 N at 1.34 to 1.40 Å (C–C–N 109 to 119°)", "C2, C5, C9, C11, C13, C14, C15, C17 and C18": "1 H at 1.08 to 1.09 Å and 2 C at 1.36 to 1.43 Å (C–C–C 107 to 122°)", "C3, C6 and C16": "3 C at 1.40 to 1.49 Å", "C4 and C12": "2 C at 1.39 to 1.42 Å and 1 N at 1.39 to 1.40 Å", "C7": "3 H at 1.09 Å and 1 C at 1.49 Å", "C10": "2 C at 1.39 Å (121° apart) and 1 S at 1.75 Å", "H1, H2, H3, H4, H5, H6, H7, H8, H9, H10, H11, H12, H13 and H14": "1 C at 1.08 to 1.09 Å", "O1 and O2": "1 S at 1.43 to 1.44 Å", "O3": "1 N at 1.29 Å", "N1": "2 C at 1.39 and 1.40 Å (108° apart) and 1 S at 1.68 Å", "N2": "1 O at 1.29 Å and 2 C at 1.34 and 1.40 Å", "S": "2 O at 1.43 and 1.44 Å (121° apart), 1 N at 1.68 Å and 1 C at 1.75 Å"}, "lowest_mixture_of_other_formulas": [{"formula": "C", "share_of_atoms": 0.474}, {"formula": "(NH4)2S", "space_group": "Fm-3m", "share_of_atoms": 0.289, "formation_energy_eV_per_atom": -0.377, "structure_is_from": "OQMD"}, {"formula": "H2O", "space_group": "R-3", "share_of_atoms": 0.237, "formation_energy_eV_per_atom": -1.067, "structure_is_from": "the Materials Project"}], "energy_above_that_mixture_meV_per_atom": 275}, "structure": {"cell": {"a": 7.838, "b": 7.988, "c": 12.343, "alpha": 83.06, "beta": 88, "gamma": 67.29}, "sites": [["C", "2i", 0.0183, 0.4096, 0.2566], ["C", "2i", 0.0218, 0.6938, 0.8108], ["C", "2i", 0.1361, 0.5717, 0.8973], ["C", "2i", 0.1632, 0.3937, 0.8792], ["C", "2i", 0.2089, 0.7659, 0.0171], ["C", "2i", 0.2197, 0.5953, 0.9912], ["C", "2i", 0.2347, 0.8182, 0.5662], ["C", "2i", 0.2669, 0.2398, 0.9489], ["C", "2i", 0.2747, 0.3445, 0.538], ["C", "2i", 0.2949, 0.2206, 0.6312], ["C", "2i", 0.2953, 0.7781, 0.1093], ["C", "2i", 0.323, 0.4373, 0.062], ["C", "2i", 0.3948, 0.6199, 0.1793], ["C", "2i", 0.3814, 0.9234, 0.4011], ["C", "2i", 0.4093, 0.4507, 0.156], ["C", "2i", 0.398, 0.8039, 0.4962], ["C", "2i", 0.4278, 0.3315, 0.4751], ["C", "2i", 0.4667, 0.0866, 0.6632], ["H", "2i", 0.0268, 0.159, 0.1994], ["H", "2i", 0.1031, 0.3715, 0.3294], ["H", "2i", 0.1346, 0.8869, 0.9616], ["H", "2i", 0.1411, 0.4493, 0.514], ["H", "2i", 0.1298, 0.9569, 0.5573], ["H", "2i", 0.1704, 0.7283, 0.5426], ["H", "2i", 0.274, 0.7782, 0.6522], ["H", "2i", 0.2467, 1.028, 0.3775], ["H", "2i", 0.2923, 0.9093, 0.1265], ["H", "2i", 0.298, 0.0995, 0.9366], ["H", "2i", 0.4109, 0.427, 0.402], ["H", "2i", 0.4622, 0.6316, 0.2516], ["H", "2i", 0.4819, -0.0082, 0.7365], ["H", "2i", 0.4882, 0.3258, 0.2068], ["O", "2i", 0.06, 0.6945, 0.3651], ["O", "2i", 0.1359, 0.0735, 0.7814], ["O", "2i", 0.4372, 0.123, 0.1057], ["N", "2i", 0.0645, 0.4062, 0.7847], ["N", "2i", 0.3429, 0.2628, 0.0387], ["S", "2i", 0.0974, 0.2364, 0.7074]], "relaxed_in": "r²SCAN+rVV10", "before_relaxation": {"source": "a measured one from the Crystallography Open Database", "space_group": "P-1", "cell": {"a": 8.075, "b": 8.084, "c": 12.487, "alpha": 82.55, "beta": 87.78, "gamma": 67.71}, "sites": [["C", "2i", 0.0086, 0.4097, 0.2539], ["C", "2i", 0.0308, 0.6897, 0.8132], ["C", "2i", 0.1418, 0.5669, 0.8988], ["C", "2i", 0.1672, 0.3931, 0.8803], ["C", "2i", 0.2132, 0.758, 0.0181], ["C", "2i", 0.223, 0.5892, 0.9923], ["C", "2i", 0.2481, 0.8106, 0.5584], ["C", "2i", 0.2673, 0.2392, 0.9496], ["C", "2i", 0.2721, 0.3414, 0.5387], ["C", "2i", 0.2907, 0.2252, 0.634], ["C", "2i", 0.2973, 0.7686, 0.1091], ["C", "2i", 0.3224, 0.4334, 0.0619], ["C", "2i", 0.3943, 0.6115, 0.1778], ["C", "2i", 0.3945, 0.9115, 0.3939], ["C", "2i", 0.4075, 0.445, 0.1552], ["C", "2i", 0.4094, 0.7981, 0.4901], ["C", "2i", 0.4223, 0.3286, 0.4776], ["C", "2i", 0.4569, 0.0981, 0.6689], ["H", "2i", 0.012, 0.184, 0.1976], ["H", "2i", 0.082, 0.373, 0.319], ["H", "2i", 0.154, 0.859, 0.972], ["H", "2i", 0.158, 0.429, 0.5163], ["H", "2i", 0.166, 0.93, 0.5556], ["H", "2i", 0.185, 0.749, 0.5324], ["H", "2i", 0.275, 0.772, 0.6312], ["H", "2i", 0.282, 0.998, 0.3731], ["H", "2i", 0.292, 0.877, 0.1262], ["H", "2i", 0.296, 0.118, 0.9397], ["H", "2i", 0.41, 0.402, 0.4157], ["H", "2i", 0.448, 0.618, 0.2421], ["H", "2i", 0.472, 0.018, 0.7342], ["H", "2i", 0.472, 0.333, 0.1997], ["O", "2i", 0.0534, 0.6875, 0.3611], ["O", "2i", 0.1337, 0.0817, 0.7829], ["O", "2i", 0.4305, 0.1216, 0.106], ["N", "2i", 0.0711, 0.4065, 0.7862], ["N", "2i", 0.3401, 0.2614, 0.0384], ["S", "2i", 0.0986, 0.2427, 0.7102]]}}, "measured": ["Measured at 200 K: a = 8.075 Å, b = 8.084 Å, c = 12.487 Å, α = 82.55°, β = 87.78° and γ = 67.71° (Bolte et al., The Journal of organic chemistry, 2019; COD 4037693). The relaxed volume is 5.4% smaller. In the measured cell, the relaxed fractional coordinates put every atom but H within 0.15 Å of its measured place, and every H within 0.31 Å. A measured place of H is often rough, above all where it was found with X-rays, which hardly see H and put it too near the atom that it is bonded to."], "notes_on_the_results": {"notes": ["DFT reaches this structure both by itself and after a learned potential has taken the relaxation's first steps. No distortion of lower symmetry was looked for, except any that an order of spins or orbitals brings, so the crystal may be unstable against one.", "Its volume ends 5% smaller than in the measured structure from which it began. The calculation leaves out thermal and zero-point expansion.", "The strongest bonds, judged by their lengths, form separate C₁₈H₁₄O₃N₂S groups, and the shortest contact between those is H–O at 2.06 Å. Between atoms other than H it is C–O at 3.07 Å.", "No moments survive from a start with parallel spins.", "The band gap is direct, at the zone-boundary point k = (0.5, 0.5, 0.5). Here k is in the reciprocal axes of the conventional cell."]}, "run_times": {"relaxation_and_ground_state": ["The learned potential PET-MAD, first guess at the structure, which DFT may not use (76 atoms): 44 s on 4 vCPUs (Intel Xeon).", "r²SCAN+rVV10 single point, 2 runs (76 atoms, 18 k-points, spin-polarised): 36 to 49 s each on 16 vCPUs (Intel Xeon).", "r²SCAN+rVV10 relaxation, 4 runs (76 atoms): from 11 s (18 k-points, 2 steps) to 88 s (18 k-points, 14 steps) on 16 vCPUs, summing to 3.5 min.", "r²SCAN+rVV10 single point with band energies, 2 runs (76 atoms, 18 k-points): 13 s (bands at 8 k-points) and 77 s (bands at 95 k-points) on 16 vCPUs (Intel Xeon).", "Together these used 1.8 vCPU-hours."]}}